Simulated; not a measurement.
{"film": "amorphous In–W–Zn oxide (In:W:Zn = 3:1:2)", "defect": "an oxygen vacancy", "series": "Oxygen vacancies in amorphous In–W–Zn oxide (In:W:Zn = 3:1:2), from site to site", "method": "Plane-wave PAW DFT in our DFT code, at the one k-point (¼, ¼, ¼) and at the film's own fixed lattice. r²SCAN found the structures, with the middle of a smooth cutoff at 330 eV in the searches and then at 540 eV. HSE06, DD-PBE0 and HISS are single points at those structures, at 510 eV. DD-PBE0 has 1/ε∞ = 0.254 of exact exchange, by the film's calculated ε∞, and HISS is a double range-separated hybrid. An even number of electrons was relaxed without spin, and then tested for a lower magnetic state in r²SCAN, but in the hybrids' single points only at saddles with a narrow gap, and where W has about a fifth or more of r²SCAN's highest filled level. \"HSE06, relaxed\" is no single point, but has each structure converged again in HSE06. At each charge DFT relaxed starting structures about the site, and for a full shell that stayed there a learned potential proposed more. The lowest form at the site was taken, which needn't be the lowest in the cell. Where hops were searched, it then settled, step by step, into any lower minimum that it reaches with its electrons kept, either over less than 0.2 eV or, if that minimum is no hop away, by a way no higher than its lowest hop. Values are for the settled form unless they say otherwise. No search was made for single electrons on one or two W ions, which r²SCAN may not hold. A vacancy lies at that O site of the perfect film which is left over when all O are matched to those by the least movement, so it can move while trapped electrons stay on some of the same metals. An ionised one often settles at another site, and its main level then includes that move. Annealing, which wasn't done, would let an ionised one find lower sites and the glass close up further about it, and so raise its levels. Where no other start held two electrons, some moved metals or an O by 1 to 3 Å to make room for them, and how fast such a form arises is unknown. A formation energy has the Fermi level at the conduction edge, counts O from ½O₂ and H from ½H₂ at rest, and has Kumagai and Oba's correction for a charge's images. A level (q/q′) is the Fermi level at which those charges tie. Levels are counted from the same method's conduction edge in the perfect cell, with its atoms at rest, so a negative one is in the gap and a positive one in the band. That edge is at Γ, from a 2×2×2 mesh. Electrons that spread over more than a quarter of the atoms are the band's, and give no value. Atoms' shares and charges, lengths and harmonic wavenumbers are r²SCAN's. A free energy adds the ideal gas and three modes for each atom that comes or goes, and no other change in the film's vibrations or edges. To see whether the glass itself had relaxed, each full shell's form was undone, with any missing O put back in the best of up to 25 holes. A form one hop away wasn't, and may include such a gain. It's the end of one of the lowest few hops, and others may end lower. A metal counts as bonded to O and to H within 2.65 and 2.45 Å for In, 2.55 and 2.25 Å for W and 2.5 and 2.25 Å for Zn. A bond to O is broken or made if it passes that by 0.15 Å on both sides. Coordinates are in Å from the O, the vacant site, the H or the middle of two H.", "film's_making": "The film is modelled by 6 cubic and periodic cells of 155 atoms, with no surface and no hydrogen of their own. They're fully oxidised (In at +3, W at +6, Zn at +2), so no cation dopes them, and they have no carriers. A learned potential cooled each from a melt, at 30 K/ps from 1,900 to 700 K, at no pressure. Its cations began mixed at random, and cells so small can't show whether they would separate. r²SCAN relaxed the cells to zero pressure, though a cube keeps a shear stress, mostly of 1 to 2 GPa, and aged them: it put a vacancy (neutral, and +2) or a proton at each O, or a hydride beside each metal atom, relaxed, undid that and relaxed again, and kept forms that were over 0.04 eV lower with no O–O or metal–metal bond. A wider search can still find lower ones. A sputtered or ALD film isn't made so, and its structure may differ.", "known_errors": "A random sample of defects was repeated, across some tens of amorphous oxides of In or Sn with various other cations. At the same structures, 34 r²SCAN levels differed in VASP by 0.03 eV, and 70 formation energies by 0.05 (root mean squares; 2 and 4% of the gap). From each method's conduction edge, 136 levels lay on average 0.53 eV higher in r²SCAN than in the RPA with G₀W₀'s edge, and 0.38 higher in HSE06 (20 and 14% of G₀W₀'s gap). DD-PBE0's and HISS's differed from the RPA's by 2 and 4% of it (root mean squares), though their gaps are 19 and 23% wider. None of those was a one-electron level, or that of a hydroxyl's own search. The following tests are of the same methods in amorphous In–Ga–Zn oxides, and not in this film. At 34 sites r²SCAN's search was repeated with twice the effort and another seed. Of their 60 forms, 49 kept their energy within 0.05 eV. Seven came out lower, by up to 0.4 eV (about 30% of r²SCAN's gap), and four higher, by up to 0.75. Forms in five compositions were relaxed again in cells eight times as large, in r²SCAN at the lower cutoff and with no new search. Some bare vacancies then gave their electrons to the band, and fell by 0.4 to 1.5 eV (30% of r²SCAN's gap or more), so the small cell can hold forms that a film wouldn't. They were all three neutral ones whose filled level lay within 0.3 eV of the conduction edge, three of 13 from there to 0.7, and seven of nine at +1 within 0.6, but none of 13 deeper forms. With electrons kept at the defect, 39 levels moved by 0.05 eV (root mean square; 4% of that gap), and 81 formation energies by 0.06, but 20 others, in which more than five atoms move over 0.5 Å, by 0.18 (15%). Where the ionised vacancy barely stays at its site, how far it settles depends on the search. ", "lab_check": "Nothing that this method gives for defects in this film has been checked against measurements. Against six measured amorphous oxides with Sn or Mg, HSE06's gaps were on average 31% too narrow, and HISS's and DD-PBE0's 12 and 15% off (root mean squares). What follows is of the same method in oxides of In, Ga and Zn alone. We found no measured thermodynamic level or formation energy of this defect in an amorphous film, so those and their trends with composition are unchecked. In crystalline ZnO, each method makes the vacancy deep, with no stable +1 charge, as is observed. Its filled level's depth there was 32% (1.0 eV) less than its absorption peak's energy in HSE06, which misses our bar of 0.8 eV, and 9 to 11% less in DD-PBE0 and HISS. With no bar set, 53 neutral vacancies' filled levels in amorphous InGaZnO₄ were compared with the mean optical depths of states in two sorts of transistor, which were put down to vacancies only by comparison with DFT. On average HSE06's were 17 and 31% too shallow, DD-PBE0's 36 and 13% too deep, and HISS's within 15%. HSE06's gap of amorphous InGaZnO₄ is 21% under measured ones, and DD-PBE0's and HISS's are 8 to 9% over.", "cell": {"atoms": "In30 W10 Zn20 O95", "side_Å": 12.61, "film's_density_g/cm³": 6.67}, "site": "cell 3, site 118 (In3Zn), an O that was chosen at random, apart from its cell's others", "that_O_in_the_perfect_film": {"its_metals_(and_how_many_O_each_has)": "In at 2.07 Å (6 O), Zn at 2.14 Å (5 O), In at 2.24 Å (6 O), In at 2.30 Å (5 O)", "Bader_charge_e": -1.26, "electron's_potential_energy_over_the_mean_at_O_eV": 0.49, "atoms_within_3.5_Å_xyz": "O 0.00 0.00 0.00; In 1.59 0.27 1.29; Zn 1.00 -1.75 -0.71; In -0.53 0.82 -2.01; In -2.04 0.64 0.83; O -2.12 -1.41 0.20; O -1.41 2.26 -0.45; O 0.13 -1.15 -2.47; O 0.40 2.27 1.67; O 2.75 -0.92 -0.31; O 1.19 -1.59 2.45; O 0.03 -3.19 0.24; O 2.51 1.99 -0.11; O 1.27 1.77 -2.63; O -1.78 0.49 2.88; In 2.88 0.60 -1.80"}, "cell's_gap_eV": {"r²SCAN": 1.84, "HSE06": 2.94, "DD-PBE0": 3.7, "HISS": 3.83, "HSE06, relaxed": 3.01}, "calculated_static_permittivity_in_the_correction": 18.7, "charges": [{"charge": "+2", "starting_structures": "27, of which 3 went to another place or bonding", "film's_change": {"furthest_move": "O by 0.83 Å", "move_over_0.5_Å": "6 O, 1 Zn and 1 In", "bonds_broken": "3 In–O and 2 Zn–O", "bonds_made": "1 In–O and 2 Zn–O"}, "atoms_within_3.5_Å_xyz": "O -1.38 -1.29 0.40; O -1.08 1.76 -0.30; O 2.07 -0.55 -0.04; Zn 1.01 -1.92 -0.70; In 1.51 0.14 1.85; In -2.30 0.54 0.99; In -0.62 0.93 -2.31; O 0.15 -1.07 -2.33; O 0.49 2.05 1.78; In 2.77 0.64 -1.64; O 2.51 2.22 -0.19; O 0.44 -3.28 0.65; O 1.09 -1.69 2.80; W -1.36 -3.11 0.68; O 1.27 1.84 -2.69", "formation_energy_eV": {"r²SCAN": 2.91, "HSE06": 3.08, "DD-PBE0": 3.78, "HISS": 3.97, "HSE06, relaxed": 3.09}, "of_which_the_images'_correction_in_r²SCAN_eV": 0.24, "a_lower_form_one_hop_away": {"hop": "the vacancy moves", "barrier_in_r²SCAN_eV": 0.21, "formation_energy_eV": {"r²SCAN": 2.47, "HSE06": 2.62, "DD-PBE0": 3.32, "HISS": 3.47, "HSE06, relaxed": 2.67}}}, {"charge": "+1", "starting_structures": "4, of which 1 gave electrons to the conduction band", "trapped_electrons": {"of_the_highest_filled_level": "In with 5 O has 31% (and gains 0.47 e), Zn with 4 O has 4% (and gains 0.06 e)", "closest_of_those_metals": "In–Zn at 2.91 Å, against 2.91 in the perfect film"}, "film's_change": {"furthest_move": "O by 0.58 Å", "move_over_0.5_Å": "1 O", "bonds_broken": "1 In–O", "bonds_made": "1 In–O"}, "trapped_electrons'_Kohn–Sham_level_eV": {"r²SCAN": -0.61, "HSE06": -1.1, "DD-PBE0": -1.79, "HISS": -1.54, "HSE06, relaxed": -1.17}, "formation_energy_eV": {"r²SCAN": 3.04, "HSE06": 3.04, "DD-PBE0": 3.4, "HISS": 3.7, "HSE06, relaxed": 3.05}, "of_which_the_images'_correction_in_r²SCAN_eV": 0.07}, {"charge": "0", "starting_structures": "35, of which 7 gave electrons to the conduction band", "trapped_electrons": {"of_the_highest_filled_level": "In with 4 O has 31% (and gains 0.88 e), Zn with 4 O has 6% (and gains 0.11 e)", "closest_of_those_metals": "In–Zn at 2.73 Å, against 2.91 in the perfect film"}, "film's_change": {"furthest_move": "O by 0.48 Å", "bonds_made": "1 In–O"}, "atoms_within_3.5_Å_xyz": "In 1.41 -0.02 1.33; O -1.68 -1.27 0.26; Zn 1.29 -1.89 -0.66; O -1.37 1.97 -0.40; O 0.27 -1.05 -2.24; In -0.61 0.88 -2.27; In -2.34 0.61 0.99; O 0.41 2.27 1.76; O 2.97 -0.99 -0.37; O 2.43 2.02 -0.19; O 0.29 -3.16 0.46; In 2.87 0.61 -1.77; W -1.51 -3.02 0.68; O 1.26 1.80 -2.68", "trapped_electrons'_Kohn–Sham_level_eV": {"r²SCAN": -0.46, "HSE06": -0.92, "DD-PBE0": -1.61, "HISS": -1.26, "HSE06, relaxed": -1.04}, "formation_energy_eV": {"r²SCAN": 2.86, "HSE06": 2.61, "DD-PBE0": 2.64, "HISS": 3.03, "HSE06, relaxed": 2.59}, "a_lower_form_one_hop_away": {"hop": "the vacancy moves", "barrier_in_r²SCAN_eV": 0.57, "formation_energy_eV": {"r²SCAN": 2.73, "HSE06": 2.44, "DD-PBE0": 2.46, "HISS": 2.82, "HSE06, relaxed": 2.44}}}], "level_(+2/0)_from_the_conduction_edge_eV": {"r²SCAN": -0.03, "HSE06": -0.24, "DD-PBE0": -0.57, "HISS": -0.47, "HSE06, relaxed": -0.25}, "that_level_with_the_lower_forms_one_hop_away_eV": {"r²SCAN": 0.13, "HSE06": -0.09, "DD-PBE0": -0.43, "HISS": -0.32, "HSE06, relaxed": -0.11}, "stable_charge_at_the_conduction_edge,_before_any_hop": {"r²SCAN": "0", "HSE06": "0", "DD-PBE0": "0", "HISS": "0", "HSE06, relaxed": "0"}, "those_methods_agree_on_it": true, "levels_with_every_charge_at_the_chosen_site_eV": {"(+2/+1)": {"r²SCAN": 0.13, "HSE06": -0.05, "DD-PBE0": -0.38, "HISS": -0.27, "HSE06, relaxed": -0.04}, "(+1/0)": {"r²SCAN": -0.19, "HSE06": -0.43, "DD-PBE0": -0.76, "HISS": -0.67, "HSE06, relaxed": -0.46}}, "correlation_energy_U_there,_the_second_electron's_level_less_the_first's_eV": {"r²SCAN": -0.32, "HSE06": -0.38, "DD-PBE0": -0.39, "HISS": -0.41, "HSE06, relaxed": -0.42}, "notes": ["In r²SCAN, the other charge is the stable one after that hop."], "note_on_the_runs": "A run of rough relaxations has up to four, with the time of all and the steps of the longest.", "run_times": ["rough r²SCAN relaxations of a search, in our DFT code, 29 runs (154 to 155 atoms): 81 to 2,365 s each on 4 vCPUs (AMD EPYC, Intel Xeon).", "relaxations with a learned potential, and not DFT, 2 runs (154 atoms): 6 to 8 s each on one shared H100.", "r²SCAN relaxation and single point, in our DFT code, 4 runs (154 to 155 atoms): 223 to 742 s each on 8 vCPUs (AMD EPYC, Intel Xeon).", "single points in HSE06, DD-PBE0, HISS, with the search for lower states, in our DFT code, 3 runs (154 atoms): 704 to 5,089 s each on 16 vCPUs (AMD EPYC).", "HSE06 relaxation and single point, in our DFT code, 3 runs (154 atoms): 386 to 2,113 s each on 16 vCPUs (AMD EPYC).", "the molecule O₂ in each method, in our DFT code (2 atoms): 59 s on one H200.", "r²SCAN force constants by finite differences, in our DFT code (155 atoms): 280 s on 8 vCPUs (Intel Xeon).", "single points in HSE06, DD-PBE0, HISS, with the search for lower states, in our DFT code (155 atoms): 51 s on one H100.", "HSE06 relaxation and single point, in our DFT code (155 atoms): 24 s on one H100.", "single points in r²SCAN, HSE06, DD-PBE0, HISS, with the search for lower states, in our DFT code (155 atoms): 117 s on one H100.", "single points in HSE06, with the search for lower states, in our DFT code (155 atoms): 39 s on one H100."]}